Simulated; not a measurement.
{"formula": "SmNbO4", "space_group": "C2/c", "property": "the electronic and static permittivities, Born charges and optical vibrations at Γ", "method": {"name": "the dielectric response, starting from the crystal as relaxed in PBE+D3", "program": "our DFT code", "run_in": "PBE+D3", "as_run": ["Our DFT code calculated the response to a field and the vibrations at Γ by perturbation theory in PBE+D3, for the relaxed crystal."], "by_quantity": ["birefringence: PBE+D3, of the electrons alone, at long wavelengths; in size", "refractive index: PBE+D3, of the electrons alone, at long wavelengths"], "in_general": "Perturbation theory gives the electronic permittivity and, except in most magnets, the Born charges. Where it can't take the ground state's functional, another stands in. Harmonic vibrations give the ions' part. Against measurements, r²SCAN's electronic permittivity was typically 5% off (HSE06's 2%), at worst 31% high or 66% low, and the top frequency 3%. Across 120 crystals, r²SCAN's static permittivity was typically 4% off below 20, and 21% above. Our DFT code gives the electrons' response and force constants. A repeat uses VASP. Our own scripts take slopes where runs give only forces or Berry phases, impose symmetry and sum rules, find the modes, and apply Gonze and Lee's formulas.", "caveats": ["Our PAW files hold the 4f electrons of Sm in the core, as those of a trivalent ion, so its 4f moments and levels are left out unless a method treats that shell by name."]}, "notes": ["Our DFT code calculated the response to a field and the vibrations at Γ by perturbation theory in PBE+D3, for the relaxed crystal."], "structure": {"cell": {"a": 7.211, "b": 11.217, "c": 5.157, "beta": 131.71}, "sites": [["Sm", "4e", 0, 0.1284, 0.25], ["Nb", "4e", 0, 0.6078, 0.25], ["O", "8f", 0.1555, 0.2912, 0.6601], ["O", "8f", 0.245, 0.467, 0.1929]], "relaxed_in": "PBE+D3", "starting_structure": "a calculated one from the Materials Project"}, "values": {"electronic_permittivity": 4.78, "static_permittivity": 21.6, "refractive_index": 2.185, "birefringence": 0.117, "lowest_optical_vibration_at_Γ_in_cm⁻¹": 114, "highest_vibration_at_Γ_without_the_longitudinal_shift_in_cm⁻¹": 794, "highest_vibration_at_Γ_with_the_longitudinal_shift_in_cm⁻¹": 821}, "notes_on_the_results": {"notes": ["Electronic permittivity ε∞, with the ions held: 4.56 along b, and from 4.69 to 5.08 in the plane of a and c, with a mean of 4.78. Well below the gap and above the vibrations, the mean gives a refractive index of 2.185, and the birefringence is 0.117.", "Born charges in e, as means over directions: Sm +4.43, Nb +5.34 (principal values +4.71, +5.07 and +6.23), O1 −2.43 (principal values −4.13, −1.90 and −1.24), O2 −2.46 (principal values −3.81, −1.82 and −1.74).", "Static permittivity, with the ions free and the cell held: 13.4 along b, and from 15.7 to 35.8 in the plane of a and c, with a mean of 21.6. Of the 16.8 that the ions add to the mean, 7.99 comes from the vibration at 117 cm⁻¹ (kinetic energy 85% O and 11% Nb), 1.66 from that at 228 cm⁻¹ (90% O) and 1.63 from that at 165 cm⁻¹ (85% O and 15% Sm). The polar vibrations' mean frequency, weighted by what each adds and taken over inverse squares, is 150 cm⁻¹.", "Optical vibrations at Γ, without the longitudinal shift, run from 114 to 794 cm⁻¹, and number 33. The lowest one's kinetic energy is 50% Nb, 31% Sm and 19% O, and the highest one's 96% O. With the field that a long polar wave brings, the highest frequency in any direction is 821 cm⁻¹, and that vibration's kinetic energy is 81% O and 18% Nb."]}, "run_times": {"this_calculation": ["Our DFT code, PBE+D3 DFPT Γ-point phonons, permittivity and Born charges with their ground state (12 atoms, 60 k-points, 72-point k-mesh for the field's response in a reduced basis): 87 s on 16 vCPUs (AMD EPYC)."]}}